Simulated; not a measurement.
{"formula": "BaGaAlSe4", "space_group": "P4/nbm", "property": "band gap under pressure", "method": {"name": "r²SCAN+rVV10, from cells of slightly less and more volume with the shape and atoms relaxed, at 0 K", "program": "dft", "known_error": "In our tests of r²SCAN on nine mostly stiff crystals without moments, the gap's dE/d ln V was on average 1.0 eV from the measured one and its dE/dP 7 meV per GPa, though a soft crystal's error per GPa can be many times that."}, "notes": ["The remaining notes are on the crystal's structure and ground state.", "The gap in r²SCAN+rVV10 is typically 20 to 30% too narrow, by our tests."], "caution": "Some of these results are doubtful; see the notes after them.", "values": {"gap_slope_with_pressure_meV_per_GPa": -0.3, "gap_slope_with_log_volume_eV": 0.01, "least_direct_gap_slope_with_log_volume_eV": -0.65, "hydrostatic_bulk_modulus_GPa": 31.9}, "structure": {"origin_choice": 2, "cell": {"a": 8.032, "c": 6.203}, "sites": [["Ba", "2a", 0.25, 0.25, 0], ["Ga", "2d", 0.75, 0.25, 0.5], ["Al", "2c", 0.75, 0.25, 0], ["Se", "8m", 0.0876, 0.9124, 0.2482]], "relaxed_in": "r²SCAN+rVV10", "starting_structure": "a calculated one, made by putting other elements into a structure from the Materials Project or the Crystallography Open Database and relaxing it with the learned potential PET-OMat"}, "ground_state": {"method": "r²SCAN+rVV10", "program": "dft", "energy_above_hull_meV_per_atom": 6, "band_gap_eV": 2.36, "magnetic_order": "none"}, "notes_on_the_results": {"notes": ["With 2% less and more volume (steps of 0.02 in ln V), and the shape and atoms relaxed, the pressure changes by +0.67 and −0.61 GPa, which is a bulk modulus of 31.9 GPa. Each 1% of volume changes a by 0.40% and c by 0.20%.", "The r²SCAN+rVV10 gap changes by −1 meV when squeezed and by 0 meV when stretched, so dE/d ln V is 0.01 eV and dE/dP is −0.3 meV per GPa.", "The least direct gap changes by +12 meV when squeezed and by −14 meV when stretched, so its dE/d ln V is −0.65 eV and its dE/dP is 20.5 meV per GPa.", "A slope of under 1 eV in the volume is within the method's error, so even its sign is unsure."]}, "run_times": {"this_property": ["r²SCAN+rVV10 relaxation in a fixed cell, 5 runs (14 atoms, 96 k-points): from 10 s (1 step) to 19 s (4 steps) on 16 vCPUs (AMD EPYC), summing to 66 s.", "r²SCAN+rVV10 single point with band energies, 3 runs (14 atoms, 24 k-points, bands at 22 k-points): 20 to 22 s each on 4 vCPUs (AMD EPYC), summing to 63 s.", "Together these used 22 vCPU-minutes."]}}